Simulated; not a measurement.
{"formula": "PrErH2Cl4", "space_group": "P-6m2", "property": "point defect", "of": {"defect": "interstitial H"}, "method": {"name": "HSE06 supercell at one k-point, with the atoms held where r²SCAN+rVV10 left them after a search in PBEsol, and corrected for its size", "program": "VASP 6.6.1, with our DFT code for the band gap and the permittivities, and pydefect 0.10.1 for the correction", "known_error": "Hydrogen's levels were 0.09 eV from measured ones on average in eight semiconductors, though in wide gaps it came out deep where a shallow state is also seen."}, "notes": ["Charges from +1 to −1 were calculated, in a supercell of 56 atoms whose images lie 10.1 Å apart. There, at one mean-value k-point, away from Γ, VASP relaxed twelve defect structures with PBEsol, and then, with r²SCAN+rVV10, the best at each charge that the defect held. A relaxation stops, often at its first step in the second functional, once it is predicted to gain under 4 meV more in the first or 8 meV in the second, and that gain is counted. One that runs out of steps may have up to 50 meV left. The size correction (after Kumagai and Oba) uses a static permittivity of 3.8 to 8.7 by axis.", "VASP then ran HSE06 on three of the defect's structures and on the perfect cell, with the atoms held. Those are the states that were stable in r²SCAN or might become so, and the hybrid hasn't tested any other charge. The valence-band top is the perfect cell's highest level, moved by r²SCAN's step from its k-point to the true top, and the gap of 5.0 eV is HSE06's by our DFT code. The 4f electrons of Pr and Er are held in the core, so any band edge, level or trapping that they would bring is left out.", "Only its likeliest places were calculated, so a lower one may have been missed. Only the nearest neighbours are listed, so longer bonds may be left out.", "The remaining notes are on the crystal's structure and ground state.", "Pr and Er are calculated as trivalent, with their 4f electrons held in the core, so those moments and levels are left out. Their PAW files are pslibrary's, regenerated with an added f projector that was set by agreement with VASP.", "The gap in r²SCAN+rVV10 is usually too narrow, but the 4f levels that are left out, above all Pr's and Tb's, can really lie inside a wide gap, and make the real one narrower still."], "caution": "Some of these results are doubtful; see the notes after them.", "values": {"host_band_gap_eV": 5.0, "stable_charges": [1, -1], "transition_levels": [{"charges": "+1/-1", "above_valence_band_eV": 3.57, "below_conduction_band_eV": 1.43}]}, "structure": {"cell": {"a": 3.813, "c": 12.943}, "sites": [["Pr", "1a", 0, 0, 0], ["Er", "1b", 0, 0, 0.5], ["H", "1c", "1/3", "2/3", 0], ["H", "1f", "2/3", "1/3", 0.5], ["Cl", "2h", "1/3", "2/3", 0.3691], ["Cl", "2i", "2/3", "1/3", 0.1424]], "relaxed_in": "r²SCAN+rVV10", "starting_structure": "a calculated one from the Open Quantum Materials Database"}, "ground_state": {"method": "r²SCAN+rVV10", "program": "our DFT code", "energy_above_hull_meV_per_atom": 31, "magnetic_order_without_4f_moments": "none"}, "notes_on_the_results": {"notes": ["As the Fermi level rises through the gap, the defect's charge goes from +1 to −1. (+1/−1) lies 3.57 eV above the valence-band top and 1.43 eV below the conduction-band bottom. It takes more than one electron at once (negative U), and there the charge 0 lies 0.50 eV higher.", "Counting from the valence-band top, the study from r²SCAN+rVV10's energies, in the same gap, has (+1/−1) at 3.49 eV.", "At a charge of −1, it has 1 Er at 1.93 Å. At a charge of +1, it has 1 H at 0.80 Å.", "HSE06 often makes so wide a gap too narrow, by a few tenths of an eV or, in the widest, by over 2 eV, so levels may lie further from one edge or both than is given, and one just inside the true gap may be missed."]}, "run_times": {"this_property": ["Our DFT code, r²SCAN single point, 2 runs (8 atoms): 4 s (72 k-points) and 5 s (300 k-points) on 4 vCPUs (AMD EPYC).", "Our DFT code, r²SCAN single point with band energies, 3 runs (8 atoms): from 8 s (72 k-points, bands at 8 k-points) to 15 s (72 k-points, bands at 64 k-points) on 4 vCPUs (Intel Xeon), summing to 31 s.", "Our DFT code, HSE06 single point with band energies (8 atoms, 50 k-points, bands at 1 k-point): 13 s on 16 vCPUs (AMD EPYC).", "Our DFT code, r²SCAN DFPT Γ-point phonons, permittivity and Born charges with their ground state (8 atoms, 72 k-points, 72-point k-mesh for the field's response in a reduced basis, 200-point k-mesh for the sum of the electric susceptibility): 1.7 min on 4 vCPUs (AMD EPYC).", "pydefect, finite-size charge corrections, 14 runs: 2 to 3 s each on 4 vCPUs (AMD EPYC), summing to 31 s.", "Its runs, timed or not, include those on the perfect crystal, and the semilocal search for the defect's structures."]}}